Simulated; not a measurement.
{"formula": "CsBrO3", "space_group": "R3m", "property": "relaxed structure and formation energy", "method": {"name": "r²SCAN", "program": "dft", "known_error": "On oxides and halides in our tests, it missed measured formation enthalpies by 0.07 eV per atom and volumes by 1% on average. Its competing phases and elements may have used one too. Put on one zero, their energies agreed within 0.13 meV per atom in nine of ten, but about one magnetic run in fifty ended in another state."}, "notes": ["A learned potential took the relaxation's first steps, and DFT finished it. No distortion of lower symmetry was looked for, except any that an order of spins or orbitals brings, so the crystal may be unstable against one.", "The hull is built from a list of measured and predicted phases of these elements, in the same method. Most of those were relaxed by a learned potential and then loosely by DFT, which in a few left the potential's cell as it was.", "The formation energy is relative to bcc Cs, solid Br₂ and O₂ molecules.", "The gap in r²SCAN is typically 20 to 30% too narrow, by our tests."], "values": {"formation_energy_eV_per_atom": -0.693, "energy_above_hull_meV_per_atom": 135, "cohesive_energy_eV_per_atom": 2.8, "band_gap_eV": 4.59, "gap_is_direct": true, "least_direct_gap_eV": 4.59, "density_g_per_cm3": 4.3, "volume_Å3_per_atom": 20.16, "magnetic_order": "none", "dimensions_of_bonding": 3, "is_polar": true, "nearest_neighbours_Å": {"Br–O": 1.66, "Cs–O": 3.23}, "neighbours": {"Cs": "12 O (3 at 3.23, 6 at 3.30 and 3 at 3.51 Å) [distorted CsO₁₂ cuboctahedron]", "Br": "3 O at 1.66 Å [BrO₃ trigonal pyramid]", "O": "1 Br at 1.66 Å and 4 Cs (1 at 3.23, 2 at 3.30 and 1 at 3.51 Å)"}, "shortest_distances_of_other_pairs_Å": {"Cs–Br": 3.85}, "lowest_mixture_of_other_formulas": [{"formula": "O2", "space_group": "C2/m", "share_of_atoms": 0.6, "formation_energy_eV_per_atom": -0.028, "structure_is_from": "the Materials Project"}, {"formula": "CsBr", "space_group": "Pm-3m", "share_of_atoms": 0.4, "formation_energy_eV_per_atom": -2.027, "structure_is_from": "the Materials Project"}], "energy_above_that_mixture_meV_per_atom": 135}, "measured": ["The measured enthalpy of formation is −0.779 eV per atom, at 298 K, taken here to be of the form with space group R3m (assessed by Wagman et al., NBS Technical Note 270-8, 1981). Measured enthalpies take bromine as liquid, and the calculation as solid.", "The measured standard entropy is 32.72 J/(K·mol of atoms), at 298 K (assessed by Wagman et al., NBS Technical Note 270-8, 1981).", "The measured refractive index is 1.601, for light polarised along c, on a powder (Swanson et al., NBS Circular 539, 1959).", "The measured refractive index is 1.684, for light polarised in the basal plane, on a powder (Swanson et al., NBS Circular 539, 1959).", "A measured enthalpy of formation is usually for about 298 K, and from the elements in their standard states. It includes zero-point motion and the heat that the compound and its elements take up from 0 K, which a calculated formation energy leaves out.", "Measured: formation enthalpy -89.82 kcal/mol (298 K).", "Measured: formation enthalpy -376 kJ/mol (298.15 K, National Bureau of Standards evaluation of thermochemical measurements)."], "structure": {"cell": {"a": 6.514, "c": 8.23}, "sites": [["Cs", "3a", 0, 0, 0], ["Br", "3a", 0, 0, 0.468], ["O", "9b", 0.1344, 0.8656, 0.3848]], "relaxed_in": "r²SCAN", "before_relaxation": {"source": "a calculated one from the Materials Project", "space_group": "R3m", "cell": {"a": 6.487, "c": 8.212}, "sites": [["Cs", "3a", 0, 0, 0], ["Br", "3a", 0, 0, 0.4672], ["O", "9b", 0.1356, 0.8644, 0.3839]]}}, "notes_on_the_results": {"notes": ["Another structure of this formula, one built by analogy with a form of CsIO₃, in space group Pmn2_1, lies 1 meV per atom above the crystal, which counts as a tie, and has nearly the same volume.", "The relaxed crystal is itself among the listed phases, one from the Materials Project, and the Materials Project or the COD lists a sample in its space group.", "No moments survive from a start with parallel spins.", "The band gap is direct, at the zone-boundary point k = (0, 0, 1.5). Here k is in the reciprocal axes of the conventional cell."]}, "run_times": {"relaxation_and_ground_state": ["r²SCAN single point, 2 runs (5 atoms): 6 s (108 k-points, spin-polarised) and 7 s (500 k-points) on 4 vCPUs (AMD EPYC).", "r²SCAN relaxation (5 atoms, 108 k-points, 6 steps): 7 s on 4 vCPUs (AMD EPYC).", "r²SCAN single point with band energies, 3 runs (5 atoms, 108 k-points): from 6 s (bands at 17 k-points) to 7 s (bands at 69 k-points) on 4 vCPUs (AMD EPYC), summing to 19 s.", "Together these used 2.6 vCPU-minutes."]}}